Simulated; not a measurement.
{"formula": "NbCo4Au", "space_group": "F-43m", "property": "Bader charges", "method": {"name": "r²SCAN, with Bader's analysis of the density", "program": "our DFT code", "known_error": "In our tests on over 100 crystals, our DFT code's and VASP's mean charges of an element differed by 0.01 e in the median, and by about 0.3 e at most, in perchlorates, where our DFT code's match a calculation with all the electrons."}, "notes": ["A Bader charge is not an oxidation state: in a salt it's usually smaller, and in an alloy it also counts how the atoms share the space.", "Our own script averages the atoms' charges, and gives any maximum of the density on a bond between two like atoms of a non-metal or metalloid to those atoms.", "Electrons between the atoms, as in an electride, count as an atom's unless the density has a maximum there.", "The values leave out spin–orbit coupling.", "The remaining notes are on the crystal's structure and ground state.", "r²SCAN puts the magnetic metals Cr, Fe and Co too low in energy beside many of their compounds, so one that has been made can seem unstable, most of all where that element is among its competing phases.", "r²SCAN can give a metal moments that are too large, or that the real one lacks, and can choose the wrong order."], "values": {"mean_charges_e": {"Nb": 1.28, "Co": -0.12, "Au": -0.82}, "mean_basin_volumes_Å3": {"Nb": 13.4, "Co": 11.3, "Au": 18.6}}, "structure": {"cell": {"a": 6.759}, "sites": [["Nb", "4a", 0, 0, 0], ["Co", "16e", 0.6257, 0.6257, 0.6257], ["Au", "4c", 0.25, 0.25, 0.25]], "relaxed_in": "r²SCAN", "starting_structure": "a calculated one from the Alexandria database"}, "ground_state": {"method": "r²SCAN", "program": "our DFT code", "energy_above_hull_meV_per_atom": 22, "magnetic_order": "ferrimagnetic"}, "run_times": {"this_property": ["Our DFT code, r²SCAN single point with Bader charges (6 atoms, 11×11×11 k-mesh, spin-polarised): 47 s on 4 vCPUs (AMD EPYC)."]}}